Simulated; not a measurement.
{"material": "amorphous Ge₁₂As₇S₈₁", "family": "selector and phase-change alloys", "design": {"base": "S", "second": "Ge", "second_percent": 12, "third": "As", "third_percent": 7, "fourth": null, "fourth_percent": 0}, "nominal_atomic_percent": {"As": 7.0, "Ge": 12.0, "S": 81.0}, "method": "One cell of this glass, which learned potentials quenched from the melt and DFT then relaxed. One cell's values scatter about the glass's. The melts were cooled under a load, which was chosen to bring six trial glasses near their measured densities. So fast a quench leaves more disorder than a real glass has, and the composition may really crystallise or unmix. VASP then calculated the cells in r²SCAN+rVV10 at one k-point, without spin. A learned potential proposes how the ions follow a strain or a field, and directions in which it slides are pinned. That can leave one cell's modulus a fifth too high. The moduli are Voigt's averages, an upper bound. Neighbours are counted within 0.4 Å of the sum of their covalent radii but not across four-membered rings, and their means are over the atoms. The mean bond length averages each kind of bond's median. The formation energy is from the elements' crystals and molecules, with no correction. The electrons' responses are plain r²SCAN's. The spectrum is of independent electrons on a finer mesh, with the empty bands raised by HSE06's shift. Tauc's line is fitted where α is 100,000 to 400,000 per cm. The index is at 1550 nm, from that spectrum alone. The index leaves out the defects' absorption, below the Tauc gap or under 0.25 eV in r²SCAN. A nearly gapless cell's index can be a fifth from the others'.", "check_against_measurements": {"summary": "Against measurements on chalcogenide films and glasses, this method's mean error, and its root-mean-square error in a change, were: density 3% low and 4% (32 cases, and 1 with no value); Young's modulus 14% low and 20% (32 cases); index 7% high and 11% (18 cases); dielectric constant κ 4% high and 24% (8 cases, and 2 with no value); Tauc gap 22% low and 29% (27 cases). Over amorphous materials of all sorts, they were 1% high and 2% for 50 bond lengths, and 1% high and 13% for 53 coordination numbers. Between like materials the Tauc gap did no better than predicting no change. There were too few cases to judge dielectric constant κ. No formation energy or thermal conductivity was compared.", "properties": {"density": {"bar": "met", "least_change_taken_as_resolved": "10%"}, "Young's modulus": {"bar": "missed, with an error in a change of 20%, against a bar of 13% and 44% for predicting no change", "least_change_taken_as_resolved": "22%"}, "refractive index": {"bar": "missed, with an error in a change of 11%, against a bar of 3.5% and 22% for predicting no change", "least_change_taken_as_resolved": "13%"}, "mean bond length": {"bar": "missed, with an error in a change of 2.7% among films, against a bar of 2% and 22% for predicting no change", "least_change_taken_as_resolved": "4%"}, "mean coordination number": {"bar": "missed, with an error in a change of 13% (15% among films), against a bar of 10% and 69% for predicting no change", "least_change_taken_as_resolved": "17%"}}, "failed": {"Tauc gap, between like materials": "an error in a change of 29%, against a bar of 9% and 24% for predicting no change"}}, "atoms_in_the_cell": {"As": 6, "Ge": 12, "S": 79}, "density_g_per_cm3": 2.438, "youngs_modulus_gpa": 9.769, "mean_coordination": 2.309, "mean_bond_length_angstrom": 2.172, "formation_energy_ev_per_atom": -0.07, "bulk_modulus_gpa": 8.841, "shear_modulus_gpa": 3.712, "failures": [], "structure_from_the_learned_potential": {"cubic_cell_side_angstrom": 13.755, "positions_angstrom": {"As": [[0.094, 1.21, 1.387], [2.523, 11.216, 0.664], [3.461, 8.056, 1.547], [0.216, 12.343, 8.717], [4.038, 3.781, 3.36], [7.682, 12.502, 0.644]], "Ge": [[8.508, 4.337, 7.358], [11.366, 2.814, 13.607], [5.342, 1.383, 1.1], [10.76, 6.99, 3.226], [11.563, 4.461, 5.512], [5.067, 4.197, 8.268], [10.415, 9.159, 1.334], [7.974, 11.371, 10.159], [0.087, 2.11, 11.689], [9.616, 5.544, 9.79], [9.062, 8.365, 11.911], [2.877, 6.71, 8.433]], "S": [[9.216, 3.412, 0.132], [7.003, 0.576, 6.45], [9.606, 12.172, 1.881], [7.215, 0.532, 1.996], [9.0, 6.454, 7.842], [0.785, 0.494, 13.056], [2.391, 5.05, 2.331], [8.507, 8.749, 0.263], [4.787, 12.165, 3.205], [10.942, 13.061, 10.262], [9.636, 3.36, 5.709], [5.375, 0.98, 5.226], [3.142, 10.997, 2.91], [1.228, 9.879, 10.767], [7.386, 9.324, 10.822], [13.622, 11.456, 10.772], [11.279, 8.677, 11.5], [0.802, 7.331, 7.88], [8.913, 3.458, 9.371], [8.485, 13.537, 5.293], [11.951, 6.764, 11.81], [11.51, 6.669, 5.29], [3.176, 4.802, 7.279], [0.947, 2.036, 9.613], [12.582, 13.518, 5.176], [8.54, 6.204, 11.602], [8.779, 13.524, 12.673], [7.96, 11.594, 4.877], [3.056, 10.124, 8.072], [11.63, 2.218, 11.489], [11.536, 11.762, 4.921], [4.24, 8.477, 7.929], [3.512, 6.042, 10.496], [8.814, 10.406, 6.339], [3.722, 1.681, 12.05], [3.012, 10.616, 10.075], [5.983, 4.194, 2.27], [11.96, 7.532, 1.388], [3.005, 6.007, 0.643], [10.994, 11.232, 0.704], [11.598, 1.084, 1.213], [7.402, 13.276, 11.187], [4.636, 8.561, 13.429], [7.242, 9.789, 7.463], [6.795, 6.55, 4.292], [13.539, 9.417, 4.23], [10.194, 11.165, 9.925], [5.232, 2.115, 9.119], [1.567, 8.834, 4.99], [4.919, 7.212, 4.89], [5.765, 3.463, 0.38], [13.163, 4.152, 0.373], [6.592, 11.485, 8.411], [0.663, 3.367, 4.503], [6.452, 4.205, 6.531], [4.254, 13.058, 5.08], [0.537, 4.197, 12.407], [9.173, 5.339, 0.754], [12.008, 13.522, 8.59], [11.84, 5.842, 9.992], [9.437, 5.216, 2.821], [4.54, 10.61, 13.455], [0.618, 13.167, 4.195], [5.443, 5.803, 9.813], [12.523, 10.276, 5.883], [5.269, 2.621, 11.117], [1.587, 9.208, 0.805], [6.535, 7.304, 2.413], [5.324, 9.197, 4.76], [1.208, 7.015, 5.876], [13.009, 4.083, 7.21], [12.505, 3.48, 3.708], [9.768, 8.978, 3.448], [6.256, 9.324, 2.837], [3.62, 1.737, 2.481], [0.134, 12.822, 2.242], [0.253, 2.51, 6.309], [4.59, 0.143, 13.153], [1.781, 0.216, 9.316]]}}, "structure_relaxed_by_dft": {"cubic_cell_side_angstrom": 13.794, "positions_angstrom": {"As": [[0.031, 1.212, 1.348], [2.62, 11.251, 0.632], [3.461, 8.01, 1.525], [0.369, 12.302, 8.683], [4.009, 3.668, 3.175], [7.886, 12.575, 0.531]], "Ge": [[8.499, 4.383, 7.408], [11.386, 2.877, 13.547], [5.407, 1.283, 0.928], [10.791, 6.968, 3.205], [11.512, 4.409, 5.518], [5.015, 4.208, 8.445], [10.469, 9.165, 1.305], [8.134, 11.559, 10.189], [0.104, 2.025, 11.715], [9.662, 5.566, 9.843], [9.091, 8.456, 11.91], [2.827, 6.724, 8.506]], "S": [[9.228, 3.502, 13.777], [6.981, 0.762, 6.328], [9.702, 12.155, 1.921], [7.228, 0.461, 1.944], [9.156, 6.47, 7.856], [0.627, 0.345, 13.088], [2.331, 4.954, 2.178], [8.53, 8.816, 0.234], [4.786, 11.898, 3.629], [11.192, 13.072, 10.273], [9.508, 3.416, 5.653], [5.42, 1.101, 5.031], [3.083, 11.05, 2.949], [1.365, 9.84, 10.725], [7.483, 9.5, 10.762], [0.096, 11.461, 10.786], [11.323, 8.697, 11.578], [0.781, 7.359, 7.866], [8.922, 3.485, 9.411], [8.546, 13.745, 5.279], [11.894, 6.754, 11.98], [11.547, 6.625, 5.267], [3.106, 4.745, 7.445], [0.962, 1.96, 9.623], [12.766, 13.64, 5.322], [8.494, 6.306, 11.577], [9.116, 13.663, 12.742], [7.993, 11.851, 4.739], [3.328, 10.064, 8.177], [11.685, 2.227, 11.449], [11.594, 11.988, 5.015], [4.363, 8.319, 8.009], [3.338, 6.102, 10.62], [8.516, 10.565, 6.255], [3.583, 1.463, 12.094], [3.239, 10.489, 10.199], [5.952, 4.141, 2.098], [12.01, 7.521, 1.382], [2.957, 6.002, 0.551], [11.106, 11.254, 0.757], [11.555, 1.182, 1.187], [7.743, 13.505, 11.239], [4.665, 8.556, 13.482], [6.842, 10.324, 7.374], [6.808, 6.347, 4.313], [13.398, 9.444, 4.325], [10.339, 11.217, 9.957], [5.236, 2.121, 9.247], [1.453, 8.979, 5.033], [4.842, 6.838, 4.816], [5.815, 3.383, 0.207], [13.18, 4.182, 0.303], [6.679, 11.998, 8.544], [0.669, 3.552, 4.689], [6.396, 4.287, 6.695], [4.213, 13.258, 5.153], [0.655, 4.078, 12.47], [9.2, 5.404, 0.683], [12.198, 13.482, 8.556], [11.877, 5.827, 10.159], [9.482, 5.193, 2.743], [4.704, 10.594, 13.635], [0.699, 13.333, 4.195], [5.293, 5.784, 10.068], [12.373, 10.348, 5.919], [4.94, 2.685, 11.238], [1.617, 9.294, 0.792], [6.569, 7.31, 2.489], [5.011, 8.829, 4.869], [1.248, 7.112, 5.862], [12.841, 4.074, 7.325], [12.592, 3.402, 3.806], [9.795, 8.964, 3.423], [6.248, 9.201, 3.103], [3.613, 1.639, 2.243], [0.099, 12.915, 2.305], [0.299, 2.658, 6.464], [4.694, 13.775, 13.037], [1.877, 0.195, 9.26]]}}, "run_times": ["melt and quench on a learned NEP in LAMMPS, and an anneal on PET-MAD-S 1.6, 6 runs (97 to 103 atoms): 771 to 1,485 s each on 4 vCPUs (AMD EPYC, Intel Xeon).", "r²SCAN+rVV10 relaxation in VASP, 6 runs (97 to 103 atoms): 323 to 2,595 s each on 16 vCPUs (AMD EPYC, Intel Xeon).", "r²SCAN response to a field in VASP, 3 runs (97 to 102 atoms): 921 to 1,943 s each on 16 vCPUs (AMD EPYC, Intel Xeon).", "r²SCAN+rVV10 force constants in VASP, 3 runs (97 to 102 atoms): 438 to 624 s each on 16 vCPUs (AMD EPYC, Intel Xeon).", "r²SCAN+rVV10 elastic constants in VASP, 5 runs (97 to 103 atoms): 850 to 3,589 s each on 16 vCPUs (AMD EPYC, Intel Xeon).", "HSE06 levels in VASP, 4 runs (97 to 103 atoms): 126 to 1,207 s each on 16 vCPUs (AMD EPYC, Intel Xeon).", "r²SCAN optical spectrum in VASP, 4 runs (97 to 103 atoms): 385 to 1,070 s each on 16 vCPUs (AMD EPYC, Intel Xeon).", "r²SCAN+rVV10 elastic constants in VASP, with no result: 1,065 s on 16 vCPUs (AMD EPYC).", "r²SCAN response to a field in VASP, with no result: 359 s on 16 vCPUs (AMD EPYC)."]}